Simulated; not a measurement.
{"formula": "PbMg(SO4)2", "space_group": "C2/m", "property": "refractive index and optical absorption", "method": {"name": "r²SCAN by independent particles, moved to HSE06's gap, without excitons, local fields, phonons or spin–orbit coupling", "program": "dft", "known_error": "In our tests on 54 crystals with direct gaps over 1.2 eV, it missed the refractive index measured below the gap by 3% on average, while Abbe numbers were about a quarter too high, and absorption near the edge was often only half the measured."}, "notes": ["If p, d or f levels of Pb form a band edge, spin–orbit coupling mixes them, which can brighten a weak or forbidden transition, though not one that parity forbids, and can shrink the spread between polarisations.", "The onsets share the error of HSE06's gap. In our tests on 56 compounds of Tl, Pb or Bi, HSE06 without spin–orbit coupling missed the measured gap by 0.5 eV on average, and was usually too wide.", "Coordinates of k are in the reciprocal axes of the conventional cell.", "The remaining notes are on the crystal's structure and ground state.", "The gap in r²SCAN is typically 20 to 30% too narrow, by our tests.", "With spin–orbit coupling a gap in r²SCAN is usually too narrow, so it needn't be nearer the real one than the gap without."], "caution": "Some of these results are doubtful; see the notes after them.", "values": {"refractive_index_at_long_wavelengths": 1.7, "electronic_permittivity": 2.9, "refractive_index_at_589_nm": 1.72, "refractive_index_at_589_nm_by_polarisation": {"at 6° from a": 1.71, "along b": 1.71, "nearly perpendicular to the ab plane": 1.74}, "birefringence_at_long_wavelengths": 0.033, "birefringence_at_589_nm": 0.033, "abbe_number": 54, "onset_of_direct_absorption_at_1_per_μm_eV": 6.56, "onset_above_band_gap_eV": 0.33, "onset_of_direct_absorption_at_10_per_μm_eV": 6.62, "direct_absorption_at_589_nm_per_μm": 0, "efficiency_of_an_ideal_solar_cell_0.5_μm_thick_by_direct_absorption_percent": 0.0}, "structure": {"cell": {"a": 8.229, "b": 5.221, "c": 7.442, "beta": 93.37}, "sites": [["Pb", "2a", 0, 0, 0], ["Mg", "2c", 0, 0, 0.5], ["S", "4i", 0.3654, 0, 0.7209], ["O", "4i", 0.2363, 0, 0.5795], ["O", "4i", 0.3056, 0, 0.9049], ["O", "8j", 0.031, 0.2679, 0.2965]], "relaxed_in": "r²SCAN", "starting_structure": "a calculated one, made by putting other elements into a structure from the Materials Project or the Crystallography Open Database and relaxing it with the learned potential PET-OMat"}, "ground_state": {"method": "r²SCAN", "program": "dft", "energy_above_hull_meV_per_atom": 0, "magnetic_order": "none"}, "notes_on_the_results": {"notes": ["Every transition is moved up by 1.06 eV, which makes the least direct gap 6.49 eV, as in HSE06. The band gap in HSE06 is 6.23 eV, and without phonons nothing is absorbed between the two.", "The transition across r²SCAN's least direct gap, at the zone-boundary point k = (0, 0, 0.5), is weak: its Kane energy 2|p|²/m is 0.04 eV, as a mean over polarisations. That is summed over the 2 transitions within about 0.03 eV of the lowest. The first transition at that point whose mean Kane energy is 1 eV or more lies 0.21 eV higher.", "Some polarisation reaches 1 per μm at 6.55 eV, and at 6.65 eV all of them do, a spread of 0.11 eV. The first polarisation lies along b and the last at 25° from c, 90° apart.", "Up to 13 eV, the mean ε₂, smoothed by 0.1 eV, has peaks of 1.6 at 6.9 eV, 3.6 at 8.1 eV, 4.4 at 8.6 eV and 3.7 at 11.6 eV.", "Spin–orbit coupling, which is left out, narrows the least direct gap by 0.88 eV, and may move the onsets by as much."]}, "run_times": {"this_property": ["HSE06 single point with band energies (12 atoms, 36 k-points, bands at 7 k-points): 18 s on 16 vCPUs (AMD EPYC).", "r²SCAN single point with independent-particle optics (12 atoms, 108 k-points, 78 bands, k·p interpolation between the k-points): 49 s on 4 vCPUs (Intel Xeon).", "r²SCAN single point with independent-particle optics (12 atoms, 108 k-points, 1 k-point for the optics, 23 empty bands): 16 s on 4 vCPUs (Intel Xeon).", "Together these used 9.1 vCPU-minutes."]}}